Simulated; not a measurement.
{"formula": "Fe4NiPt5", "space_group": "P4/mmm", "property": "optical response and colour of a metal", "method": {"name": "r²SCAN", "program": "dft", "known_error": "In our tests on 21 metals, its reflectance near 633 nm missed the measured one by 4 percentage points in the median, but by 19 to 28 in copper, TiN and AuAl₂, and in an earlier test by 38 in VN."}, "notes": ["The spectrum is that of independent particles, without local fields or spin–orbit coupling. The free electrons' damping isn't calculated, but taken as 0.1 eV. The transitions between bands are smeared by 0.1 eV, and their lifetimes, which would smooth peaks and dips, are left out.", "A reflectance is a flat surface's at normal incidence, and the colour is that of its mirror reflection in daylight. They and ε are means over polarisations. The film is free-standing and has that mean ε, and the sunlight is AM1.5G. The sphere is far smaller than the wavelength, and a value for a range is a mean over photon energy. The dip is the lowest clear local minimum from 390 to 750 nm, and its place is only rough.", "These are the figures of the magnetic order that is given, and can change much with that order. The plasma energy and colour can be far off if the moments are false.", "The lowest plasmon is taken as the first energy at which ε₁ rises through zero with an ε₂ under 2, or under 5 if that zero is sharp. The strongest peak of energy loss can lie far higher. Over 8 eV ε₁ often grazes zero, so the plasmon can be many eV wide, and another zero could have counted. Its energy hasn't been tested against measurement.", "The remaining notes are on the crystal's structure and ground state.", "r²SCAN puts the magnetic metals Cr, Fe and Co too low in energy beside many of their compounds, so one that has been made can seem unstable, most of all where that element is among its competing phases.", "r²SCAN can give a metal moments that are too large, or that the real one lacks, and can choose the wrong order."], "structure": {"cell": {"a": 2.723, "c": 18.537}, "sites": [["Fe", "2g", 0, 0, 0.1974], ["Fe", "2g", 0, 0, 0.3992], ["Ni", "1a", 0, 0, 0], ["Pt", "1d", 0.5, 0.5, 0.5], ["Pt", "2h", 0.5, 0.5, 0.0973], ["Pt", "2h", 0.5, 0.5, 0.2983]], "relaxed_in": "r²SCAN", "starting_structure": "a calculated one from the Alexandria database"}, "values": {"unscreened_plasma_energy_of_free_electrons_eV": 6.5, "least_unscreened_plasma_energy_over_polarisations_eV": 5.53, "polarisation_of_plasmon_and_onset": "across c", "lowest_plasmon_eV": 23.29, "interband_onset_eV": null, "reflectance_percent": {"450 nm": 62, "550 nm": 62, "633 nm": 59, "650 nm": 58}, "permittivity_at_633_nm": {"ε1": 1.1, "ε2": 29}, "dip_in_reflectance": {"wavelength_nm": 720, "reflectance_percent": 56}, "interband_ε2": {"0.5 eV": 47, "0.75 eV": 24, "1 eV": 21, "1.25 eV": 21, "1.5 eV": 23, "2 eV": 29, "3 eV": 15, "5 eV": 6.4}, "colour_CIELAB": {"L*": 83, "a*": -2, "b*": -1, "C*": 2}, "sunlight_absorbed_by_an_opaque_piece_percent": 35, "daylight_through_a_10_nm_film_percent": 15, "width_of_hyperbolic_range_eV": 0.0, "absorption_of_a_small_sphere_in_water_um2_per_um3": {"400 to 700 nm": 12, "700 to 1350 nm": 5.4}, "mean_interband_ε2_from_800_to_2500_nm": 25}, "ground_state": {"method": "r²SCAN", "program": "dft", "energy_above_hull_meV_per_atom": 31, "magnetic_order": "ferromagnetic"}, "notes_on_the_results": {"notes": ["The free electrons' plasma energy is 6.50 eV (6.9 across c and 5.5 along c). The plasmon is given for light polarised across c, where the crystal conducts best. That polarisation's ε₁ first rises through zero at 1.46 eV, but with an ε₂ of 26 that is too damped to count as a plasmon. The lowest zero that is sharp, or has little loss, is the plasmon at 23.29 eV.", "Up to 8 eV, the mean ε₂ of the transitions between bands has a local peak of 29 at 2.1 eV. For light polarised across c, the ε₂ of the transitions between bands is already over 1 at 0.3 eV, the lowest energy that is looked at, so no onset is given. A clear window, in which it stays under 1 just above the plasmon, is looked for only where the plasmon lies under 5 eV.", "At 633 nm, depending on the polarisation, it reflects 60% across c and 57% along c, a contrast of 3 points.", "The absorption of a small sphere of it in water has no strong, clear peak between 0.5 and 5 eV, but rises to 82 μm² per μm³ by 5 eV. The sphere's plasmon needs ε₁ near −3.5 and a small ε₂.", "From 7.11 eV to 7.62 eV, ε₁ is negative for one polarisation and positive for another, and that is the widest of several such stretches. But to count as hyperbolic it has to be larger in size than ε₂ in both, and no such range is 0.05 eV wide. Within that stretch it comes nearest at 7.44 eV, where ε is −0.51 + 3.7i across c and 0.31 + 4.3i along c."]}, "run_times": {"this_property": ["r²SCAN single point with independent-particle optics (10 atoms, 676 k-points, 338-point k-mesh for the optics, 192 bands, k·p interpolation between the k-points, spin-polarised): 90 s on 16 vCPUs (AMD EPYC)."]}}